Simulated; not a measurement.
{"formula": "HgP2", "space_group": "P-3m1", "property": "electric field gradients and quadrupole couplings", "method": {"name": "r²SCAN+rVV10", "program": "dft", "known_error": "These runs use's own PAW data, which differ from the ground state's."}, "notes": ["The gradients are for atoms at rest. Vzz is the tensor's principal value of largest size. A coupling is the size of eQVzz/h, for the isotope's tabulated quadrupole moment Q (Stone, IAEA, INDC(NDS)-0833, 2021).", "Spin–orbit coupling is left out, which can move the gradients at and beside Hg. In our tests it moved some heavy elements' by next to nothing, and Bi's in Bi₂Se₃ by over half.", "We haven't compared a gradient at Hg with measurement, so the known error doesn't cover it."], "caution": "The crystal's structure or ground state is in some doubt; see the notes after the results.", "structure": {"cell": {"a": 3.263, "c": 7.433}, "sites": [["Hg", "1a", 0, 0, 0], ["P", "2d", "1/3", "2/3", 0.4174]], "relaxed_in": "r²SCAN+rVV10", "starting_structure": "a calculated one from the Alexandria database"}, "values": {"sites": {"Hg": {"Vzz_1e21_V_per_m2": 8.8, "asymmetry": 0.0, "Vzz_axis": "along c", "isotope": "201Hg", "quadrupole_coupling_size_MHz": 82.3, "highest_NQR_line_MHz": 41.2}, "P": {"Vzz_1e21_V_per_m2": -5.94, "asymmetry": 0.0}}}, "ground_state": {"method": "r²SCAN+rVV10", "program": "dft", "energy_above_hull_meV_per_atom": 43, "magnetic_order": "none"}, "notes_on_the_results": {"notes": ["The remaining notes are on the crystal's structure and ground state.", "Another structure of this formula, one built by analogy with a form of CdP₂, in space group Pna2_1, lies 39 meV per atom below the crystal.", "In r²SCAN+rVV10, a gap as narrow as this crystal's is often half the real one, or less."]}, "run_times": {"this_property": ["r²SCAN+rVV10 single point with electric field gradients (3 atoms, 576 k-points): 8 s on 4 vCPUs (Intel Xeon)."]}}